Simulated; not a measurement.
{"formula": "LaBSe3", "space_group": "Pna2_1", "property": "refractive index and optical absorption", "method": {"name": "r²SCAN by independent particles, moved to HSE06's gap, without excitons, local fields, phonons or spin–orbit coupling", "program": "dft", "known_error": "In our tests on 54 crystals with direct gaps over 1.2 eV, it missed the refractive index measured below the gap by 3% on average, while Abbe numbers were about a quarter too high, and absorption near the edge was often only half the measured."}, "notes": ["Local fields, which are strong in a molecule or a molecular ion, would lower the index most along its bonds, and can halve the birefringence. r²SCAN misplaces the f levels of La, so the transitions from or to them are unreliable.", "The onsets share the error of HSE06's gap. In our tests on 150 semiconductors to which it gave 1 to 4 eV, HSE06 missed the measured gap by 0.3 eV on average, and was up to about 1 eV too narrow in ionic ones.", "Coordinates of k are in the reciprocal axes of the conventional cell.", "The remaining notes are on the crystal's structure and ground state.", "The gap in r²SCAN is typically 20 to 30% too narrow, by our tests."], "structure": {"cell": {"a": 8.108, "b": 6.341, "c": 9.466}, "sites": [["La", "4a", 0.1146, 0.0724, 0], ["B", "4a", 0.1463, 0.5983, 0.1705], ["Se", "4a", 0.0001, 0.5964, 0.0085], ["Se", "4a", 0.175, 0.8422, 0.2949], ["Se", "4a", 0.2013, 0.8634, 0.703]], "relaxed_in": "r²SCAN", "starting_structure": "a calculated one from the Open Quantum Materials Database"}, "values": {"refractive_index_at_long_wavelengths": 2.6, "electronic_permittivity": 6.74, "refractive_index_at_589_nm": 2.81, "refractive_index_at_589_nm_by_polarisation": {"along a": 2.72, "along b": 2.86, "along c": 2.84}, "birefringence_at_long_wavelengths": 0.116, "birefringence_at_589_nm": 0.138, "abbe_number": 8.8, "onset_of_direct_absorption_at_1_per_μm_eV": 2.87, "onset_above_band_gap_eV": 0.09, "onset_of_direct_absorption_at_10_per_μm_eV": 3.23, "direct_absorption_at_589_nm_per_μm": 0, "efficiency_of_an_ideal_solar_cell_0.5_μm_thick_by_direct_absorption_percent": 5.9}, "ground_state": {"method": "r²SCAN", "program": "dft", "energy_above_hull_meV_per_atom": 39, "magnetic_order": "none"}, "notes_on_the_results": {"notes": ["Every transition is moved up by 0.54 eV, which makes the least direct gap 2.86 eV, as in HSE06. The band gap in HSE06 is 2.78 eV, and without phonons nothing is absorbed between the two.", "The transition across r²SCAN's least direct gap, at the zone-boundary point k = (0, 0.5, 0.5), is weak: its Kane energy 2|p|²/m is 0.44 eV, as a mean over polarisations (0.57 along a, 0.21 along b and 0.55 along c). Several states lie at each end, and the Kane energy is summed over those at one end. The first transition at that point whose mean Kane energy is 1 eV or more lies 1.03 eV higher.", "The polarisations' onsets lie close together: their spread, from where one reaches 1 per μm to where all do, is 0.02 eV.", "Up to 10 eV, the mean ε₂, smoothed, has a peak of 9.2 at 5.2 eV.", "Sunlight (AM1.5G) offers 3.3 mA/cm² above the band gap of 2.78 eV, of which a film 500 nm thick on a mirror, with no reflection at its front, absorbs 2.6 by direct transitions. With only the radiative loss of a perfect absorber with that gap, a film's efficiency would be 5.9%."]}, "run_times": {"this_property": ["HSE06 single point with band energies (20 atoms, 24 k-points, bands at 7 k-points): 2.1 min on 16 vCPUs (AMD EPYC).", "r²SCAN single point with independent-particle optics, 2 runs (20 atoms, 54 k-points): 93 s (1 k-point for the optics, 83 empty bands) and 34 min (137 empty bands) on 4 vCPUs (AMD EPYC).", "Together these used 2.9 vCPU-hours."]}}